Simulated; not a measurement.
{"formula": "Ca3Sn2", "space_group": "P4/mbm", "property": "relaxed structure and formation energy", "method": {"name": "r²SCAN", "program": "dft", "known_error": "On alloys and other crystals with few anions or none in our tests, it missed measured formation enthalpies by 0.05 eV per atom and volumes by 1.5% on average. Its competing phases and elements may have used any of our builds. Put on one zero, their energies agreed within 0.13 meV per atom in nine of ten, but about one magnetic run in fifty ended in another state."}, "notes": ["A learned potential took the relaxation's first steps, and DFT finished it. No distortion of lower symmetry was looked for, except any that an order of spins or orbitals brings, so the crystal may be unstable against one.", "The values with spin–orbit coupling rest on a further run, with no atom moved and the spins started along c. All the others leave it out.", "The hull is built from a list of measured and predicted phases of these elements, in the same method. Most of those were relaxed by a learned potential and then loosely by DFT, which in a few left the potential's cell as it was.", "The states at the Fermi level are averaged over about 0.1 eV.", "A label such as Ca1 counts that element's sites, in the structure's order.", "The formation energy is relative to fcc Ca and grey Sn.", "r²SCAN puts grey tin, the reference for Sn, about 0.1 eV per atom too far below white tin, the metal (against the real difference in Mehl et al., arXiv:2010.07168). So a metal's formation energy can be about 0.1 eV too high for each Sn atom, as our fit to measured intermetallics also finds, with a wide scatter. That changes its energy above the hull only where elemental Sn is a competing phase."], "caution": "Some of these results are doubtful; see the notes after them.", "values": {"formation_energy_eV_per_atom": -0.7, "energy_above_hull_meV_per_atom": 59, "cohesive_energy_eV_per_atom": 3.25, "band_gap_eV": 0.0, "states_at_fermi_level_per_eV_per_atom": 0.44, "unenhanced_sommerfeld_coefficient_mJ_per_K2_per_mol_of_atoms": 1.03, "density_g_per_cm3": 3.77, "volume_Å3_per_atom": 31.5, "magnetic_order": "ferromagnetic", "kind_of_order_is_decided_in_this_method": false, "net_moment_μB_per_formula_unit": 0.51, "formation_energy_with_spin_orbit_eV_per_atom": -0.703, "band_gap_with_spin_orbit_eV": 0.0, "states_at_fermi_level_with_spin_orbit_per_eV_per_atom": 0.44, "dimensions_of_bonding": 3, "is_polar": false, "nearest_neighbours_Å": {"Sn–Sn": 2.91, "Ca–Sn": 3.28}, "neighbours": {"Ca1": "4 Sn at 3.28 Å and 8 Ca at 3.84 Å", "Ca2": "6 Sn (2 at 3.33 and 4 at 3.37 Å) and 4 Ca at 3.84 Å", "Sn": "1 Sn at 2.91 Å and 8 Ca (2 at 3.28, 2 at 3.33 and 4 at 3.37 Å)"}, "lowest_mixture_of_other_formulas": [{"formula": "Ca2Sn", "space_group": "Pnma", "share_of_atoms": 0.6, "formation_energy_eV_per_atom": -0.766, "structure_is_from": "the Materials Project"}, {"formula": "CaSn", "space_group": "Cmcm", "share_of_atoms": 0.4, "formation_energy_eV_per_atom": -0.75, "structure_is_from": "the Materials Project"}], "energy_above_that_mixture_meV_per_atom": 59}, "structure": {"cell": {"a": 8.282, "c": 4.592}, "sites": [["Ca", "2a", 0, 0, 0], ["Ca", "4h", 0.1698, 0.6698, 0.5], ["Sn", "4g", 0.3757, 0.8757, 0]], "relaxed_in": "r²SCAN", "before_relaxation": {"source": "a calculated one from the Alexandria database", "space_group": "P4/mbm", "cell": {"a": 8.265, "c": 4.641}, "sites": [["Ca", "2a", 0, 0, 0], ["Ca", "4h", 0.1677, 0.6677, 0.5], ["Sn", "4g", 0.3727, 0.8727, 0]]}}, "notes_on_the_results": {"notes": ["A rougher run with slight opposed spins ended close enough in energy to parallel spins that those may not be the lowest, so the kind of order isn't decided.", "Another structure of this formula, one built by analogy with a form of Ba₃Sn₂, in space group P4_32_12, lies 29 meV per atom below the crystal. That structure has a formation energy of −0.730 eV per atom and 30.3 Å³ per atom, and is listed with 20 atoms in its primitive cell. On its own mesh of k-points, that structure's gap is 0.6 eV in r²SCAN (a full calculation, which looks between those k-points, may find it up to 1 eV narrower, or closed).", "DFT often gives a metal weak moments that the real one lacks, so this one's may not be real."]}, "run_times": {"relaxation_and_ground_state": ["The learned potential PET-MAD, first guess at the structure, which DFT may not use (10 atoms): 14 s on 4 vCPUs (AMD EPYC).", "r²SCAN single point, 6 runs (10 atoms): from 12 s (108 k-points, light settings) to 34 s (300 k-points) on 4 vCPUs (Intel Xeon), summing to 2.4 min.", "r²SCAN single point, 5 runs (spin-polarised): from 9 s (10 atoms, 108 k-points, light settings) to 12 s (20 atoms, 54 k-points, light settings) on 16 vCPUs, summing to 53 s.", "r²SCAN relaxation, 3 runs (10 atoms): from 6 s (128 k-points, 4 steps) to 19 s (128 k-points, spin-polarised, 5 steps) on 16 vCPUs, summing to 40 s.", "r²SCAN single point with band energies (10 atoms, 300 k-points, bands at 98 k-points, spin-polarised): 26 s on 16 vCPUs (Intel Xeon).", "r²SCAN single point with density of states (10 atoms, 64 k-points, 512-point k-mesh for the density of states, spin-polarised): 14 s on 16 vCPUs (AMD EPYC).", "r²SCAN+SOC single point with density of states (10 atoms, 64 k-points, 512-point k-mesh for the density of states): 24 s on 16 vCPUs (AMD EPYC).", "Together these used 52 vCPU-minutes."]}}